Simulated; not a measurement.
{"formula": "ScNbRu2", "space_group": "P4/mmm", "property": "optical response and colour of a metal", "method": {"name": "r²SCAN", "program": "dft", "known_error": "In our tests on 21 metals, its reflectance near 633 nm missed the measured one by 4 percentage points in the median, but by 19 to 28 in copper, TiN and AuAl₂, and in an earlier test by 38 in VN."}, "notes": ["The spectrum is that of independent particles, without local fields or spin–orbit coupling. The free electrons' damping isn't calculated, but taken as 0.1 eV. The transitions between bands are smeared by 0.1 eV, and their lifetimes, which would smooth peaks and dips, are left out.", "A reflectance is a flat surface's at normal incidence, and the colour is that of its mirror reflection in daylight. They and ε are means over polarisations. The film is free-standing and has that mean ε, and the sunlight is AM1.5G. The sphere is far smaller than the wavelength, and a value for a range is a mean over photon energy. The dip is the lowest clear local minimum from 390 to 750 nm, and its place is only rough.", "The lowest plasmon is taken as the first energy at which ε₁ rises through zero with an ε₂ under 2, or under 5 if that zero is sharp. The strongest peak of energy loss can lie far higher. Over 8 eV ε₁ often grazes zero, so the plasmon can be many eV wide, and another zero could have counted. Its energy hasn't been tested against measurement."], "values": {"unscreened_plasma_energy_of_free_electrons_eV": 4.0, "least_unscreened_plasma_energy_over_polarisations_eV": 3.48, "polarisation_of_plasmon_and_onset": "across c", "lowest_plasmon_eV": 11.57, "interband_onset_eV": null, "reflectance_percent": {"450 nm": 54, "550 nm": 58, "633 nm": 57, "650 nm": 56}, "permittivity_at_633_nm": {"ε1": 18, "ε2": 31}, "dip_in_reflectance": {"wavelength_nm": 410, "reflectance_percent": 51}, "interband_ε2": {"0.5 eV": 32, "0.75 eV": 31, "1 eV": 25, "1.25 eV": 22, "1.5 eV": 20, "2 eV": 33, "3 eV": 21, "5 eV": 17}, "colour_CIELAB": {"L*": 80, "a*": -1, "b*": 4, "C*": 4}, "sunlight_absorbed_by_an_opaque_piece_percent": 44, "daylight_through_a_10_nm_film_percent": 13, "width_of_hyperbolic_range_eV": 0.0, "absorption_of_a_small_sphere_in_water_um2_per_um3": {"400 to 700 nm": 8.6, "700 to 1350 nm": 4.1}, "mean_interband_ε2_from_800_to_2500_nm": 26}, "structure": {"cell": {"a": 3.169, "c": 6.392}, "sites": [["Sc", "1a", 0, 0, 0], ["Nb", "1b", 0, 0, 0.5], ["Ru", "2h", 0.5, 0.5, 0.2612]], "relaxed_in": "r²SCAN", "starting_structure": "a calculated one from the Open Quantum Materials Database"}, "ground_state": {"method": "r²SCAN", "program": "dft", "energy_above_hull_meV_per_atom": 9, "magnetic_order": "none"}, "notes_on_the_results": {"notes": ["The free electrons' plasma energy is 4.00 eV (4.2 across c and 3.5 along c). The plasmon is given for light polarised across c, where the crystal conducts best. That polarisation's ε₁ first rises through zero at 0.96 eV, but with an ε₂ of 28 that is too damped to count as a plasmon. The lowest zero that is sharp, or has little loss, is the plasmon at 11.57 eV.", "Up to 8 eV, the mean ε₂ of the transitions between bands has local peaks of 35 at 2.1 eV and 26 at 3.5 eV. For light polarised across c, the ε₂ of the transitions between bands is already over 1 at 0.3 eV, the lowest energy that is looked at, so no onset is given. A clear window, in which it stays under 1 just above the plasmon, is looked for only where the plasmon lies under 5 eV.", "Between 0.5 and 5 eV, a small sphere of it in water absorbs with its most prominent peak at 1.35 eV, where its cross-section for each volume is 4.6 μm² per μm³ and ε is 9.4 + 20i for the polarisation that absorbs most. By 5 eV that cross-section has risen further, to 32. The sphere's plasmon needs ε₁ near −3.5 and a small ε₂.", "From 3.83 eV to 4.20 eV, ε₁ is negative for one polarisation and positive for another, and that is the widest of several such stretches. But to count as hyperbolic it has to be larger in size than ε₂ in both, and no such range is 0.05 eV wide. Within that stretch it comes nearest at 4.04 eV, where ε is −5.0 + 23i across c and 2.1 + 21i along c.", "The remaining notes are on the crystal's structure and ground state.", "The crystal lies 9 meV per atom above another structure of this formula, one from the Materials Project in space group Fm-3m."]}, "run_times": {"this_property": ["r²SCAN single point with independent-particle optics (4 atoms, 968 k-points, 484-point k-mesh for the optics, 69 bands, k·p interpolation between the k-points): 36 s on 4 vCPUs (AMD EPYC)."]}}